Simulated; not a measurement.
{"formula": "CdPaBr6", "space_group": "C2/m", "property": "refractive index and optical absorption", "method": {"name": "r²SCAN+rVV10 by independent particles, moved to HSE06's gap, without excitons, local fields, phonons or spin–orbit coupling", "program": "dft", "known_error": "We have no test on magnets, and in our tests on 54 other crystals with direct gaps over 1.2 eV, it missed the refractive index measured below the gap by 3% on average."}, "notes": ["Spin–orbit coupling, which is left out, splits a partly filled f shell, and may change the gap and this spectrum markedly.", "The onsets share the error of HSE06's gap. We have no test on such magnets, and in our tests on four magnetic dioxides of actinides HSE06 missed the measured gap by 0.3 eV on average.", "Coordinates of k are in the reciprocal axes of the conventional cell.", "The remaining notes are on the crystal's structure and ground state.", "Few compounds of Pa have been made, so a missing competing phase is likelier than usual.", "A partly filled 5f shell has several states in r²SCAN, and a calculation can end in one that is up to 0.1 eV per atom above the lowest, with another gap and another ranking of the magnetic orders.", "r²SCAN puts the filled 5f levels of protactinium too high and the empty ones too low, so the real gap may be much wider than r²SCAN's, as it was by 1.5 to 2 eV in our tests of three dioxides.", "With spin–orbit coupling a gap in r²SCAN+rVV10 is usually too narrow, so it needn't be nearer the real one than the gap without.", "r²SCAN+rVV10 can choose the wrong magnetic order, or give one to a crystal that really has none."], "caution": "Some of these results are doubtful; see the notes after them.", "structure": {"cell": {"a": 6.867, "b": 11.775, "c": 6.87, "beta": 109.32}, "sites": [["Cd", "2a", 0, 0, 0], ["Pa", "2d", 0, 0.5, 0.5], ["Br", "4i", 0.2532, 0, 0.7474], ["Br", "8j", 0.2435, 0.1662, 0.2442]], "relaxed_in": "r²SCAN+rVV10", "starting_structure": "a calculated one from the Alexandria database"}, "values": {"refractive_index_at_long_wavelengths": 1.9, "electronic_permittivity": 3.62, "refractive_index_at_589_nm": 1.94, "refractive_index_at_589_nm_by_polarisation": {"along b": 1.91, "at 54° from c": 1.95, "at 34° from a": 1.97}, "birefringence_at_long_wavelengths": 0.047, "birefringence_at_589_nm": 0.054, "abbe_number": 30, "onset_of_direct_absorption_at_1_per_μm_eV": 4.39, "onset_above_band_gap_eV": 1.61, "onset_of_direct_absorption_at_10_per_μm_eV": 5.25, "direct_absorption_at_589_nm_per_μm": 0, "efficiency_of_an_ideal_solar_cell_0.5_μm_thick_by_direct_absorption_percent": 0.8}, "ground_state": {"method": "r²SCAN+rVV10", "program": "dft", "energy_above_hull_meV_per_atom": 42, "magnetic_order": "ferromagnetic", "kind_of_order_is_decided_in_this_method": false}, "notes_on_the_results": {"notes": ["Every transition is moved up by 1.77 eV, which makes the least direct gap 2.79 eV, as in HSE06. That is also its band gap.", "The transition across r²SCAN+rVV10's least direct gap, at a point near k = (0.25, 0, −0.21), is forbidden or nearly so: its Kane energy 2|p|²/m is under 0.01 eV. The first transition at that point whose mean Kane energy is 1 eV or more lies 2.92 eV higher.", "Direct absorption that is under 1 per μm, but can still matter in a thick piece, begins at the least direct gap of 2.79 eV.", "Some polarisation reaches 1 per μm at 4.34 eV, and at 4.46 eV all of them do, a spread of 0.12 eV. The first polarisation lies along b and the last at 11° from c, 90° apart.", "Up to 10 eV, the mean ε₂, smoothed by 0.1 eV, has peaks of 0.30 at 4.6 eV, 2.8 at 5.8 eV and 6.4 at 7.6 eV.", "Sunlight (AM1.5G) offers 3.2 mA/cm² above the band gap of 2.79 eV, of which a film 500 nm thick on a mirror, with no reflection at its front, absorbs 0.4. With only the radiative loss of a perfect absorber with that gap, a film's efficiency would be 0.8%. That is as uncertain as the absorption near the edge.", "The shift exceeds the gap that it corrects, so the strength of the absorption near the edge is uncertain. Where that absorption is strong, the index is uncertain too, even at long wavelengths. In a magnet one shift for all transitions is crude, and those within an ion's own shell, which colour many such crystals, are missing. Local fields would lower the index and the absorption most for light polarised perpendicular to its layers. In our tests on four layered semiconductors, that index less the one within the layers was 0.2 to 0.6 too high, so a large birefringence may be half the real one, and a small one many times too small or of the wrong sign. With Pa, spin–orbit coupling could lower the edge by anything from almost nothing to about 1.2 eV, and no value from this spectrum is corrected for that. If p, d or f levels of Pa form a band edge, spin–orbit coupling mixes them, which can brighten a weak or forbidden transition, though not one that parity forbids, and can shrink the spread between polarisations. r²SCAN+rVV10 misplaces the f levels of Pa, so the transitions from or to them are unreliable.", "The remaining notes are on the crystal's structure and ground state.", "The ground state's moments on protactinium are the spins alone, without the orbital moments that spin–orbit coupling brings. The real moments on protactinium, and their order, may be quite different, or they may vanish.", "The magnetic order is undecided, since the lowest states are too close to rank with confidence.", "The gap depends on the order: in r²SCAN+rVV10 and on the same k-points, another state, with opposed spins and no net moment, has a gap that is 0.09 eV wider."]}, "run_times": {"this_property": ["HSE06 single point with band energies, 2 runs (8 atoms, 3×3×3 k-mesh, bands at 7 k-points, spin-polarised): 68 to 72 s each on 16 vCPUs (AMD EPYC).", "PBEsol+U single point, 2 runs (8 atoms, 12 k-points, spin-polarised): 5 to 7 s each on 4 vCPUs.", "PBEsol+U search for the lowest filling of the orbitals (8 atoms, 12 k-points, spin-polarised, light settings): 28 s on 4 vCPUs (Intel Xeon).", "r²SCAN+rVV10 single point with independent-particle optics, 2 runs (8 atoms, 192 k-points, spin-polarised): 20 s (1 k-point for the optics, 26 empty bands) and 5.0 min (58 empty bands, k·p interpolation between the k-points) on 16 vCPUs (AMD EPYC).", "Together these used 2.1 vCPU-hours."]}}